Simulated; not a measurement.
{"material": "Hf0.5Zr0.5O2 with Mg on 6.25% of the cation sites and compensating vacancies on 3.12% of the O sites, stress-free", "series": ["Hf0.5Zr0.5O2 with 2 X on cation sites and 2 anion vacancies, in a cell of 32 formula units, stress-free: the element X changes", "Hf0.5Zr0.5O2 with n Mg on cation sites and n anion vacancies, in a cell of 32 formula units, stress-free: the number n changes", "Fluorite oxides with 2 Mg on cation sites and 2 anion vacancies, in a cell of 32 formula units, stress-free: the host changes"], "method": "Plane-wave PAW DFT in our DFT code, with static nuclei, in a neutral periodic cell of 32 formula units, Hf15Zr15Mg2O62. Structures were searched with the learned potential PET-MAD, which also proposed the steps, and relaxed on r²SCAN+rVV10's forces at the k-point (¼, ¼, ¼). Values in r²SCAN, PBEsol and LDA are each relaxed again in that functional, on its own lattice, and HSE06's are single points on the r²SCAN+rVV10 structures. Energies, gaps and charges are taken on four k-points that include Γ, after a search for lower electronic states, which also tries spin in the main method, and in the others if the gap is narrow. A gap is between the last filled and the first empty level there, a defect's included. The smooth cutoff is centred at 570 eV, or 510 eV in HSE06. The cell's edges are free and its angles held. The polar phase's long axis is a, its polar and spacer layers alternate along b, and its polar axis is c. Space groups are those of the pure oxides. The starting state was tested for a plateau by relaxing its atoms further, towards 0.001 eV/Å, and then its cell if they moved, and any fall of over 0.5 meV per formula unit was kept. The reversed states and any minimum on a route weren't tested so. The cations are in one fixed quasi-random arrangement. Coordinations are Hoppe's effective ones, with their weighted bond lengths. The dopants' and vacancies' sites aren't searched again in the reversed state, so it can differ in energy. Uniform reversal is a climbing elastic band on which the rows of anions along c are held in step, as is the ions' net shift along a and b. The atoms are otherwise free. A barrier is its top over the starting state. That top wasn't tested for a second unstable direction, so a lower way may lie beside it. The polarisation is half the charge that a reversal moves along c, by Berry phases. Those phases, and the images' and the reversed state's energies, are at (¼, ¼, ¼). The steepest slope is the field along c at which the band's own path would run downhill throughout. Nothing is relaxed in a field, so it only estimates the intrinsic coercive field. Real films switch by nuclei and moving walls, at lower fields. The free path holds no atoms, and its barrier depends on the cell's size. It was searched with PET-MAD, on which its way between the saddles rests. The other methods have only the saddle that is highest in the main one.", "known_errors": ["The checks against measurements give mean differences, for r²SCAN+rVV10 unless another method is named. Our marks were set beforehand. A value's is in brackets, and changes between compositions or stresses have to be within 50% of their size, with 80% going the right way.", "The polarisation by the tetragonal route, against spontaneous ones inferred from Y-doped HfO2 films: 12% off on 3 values (mark 20%). This met our marks.", "That polarisation, against √3 times the remanent one of (111) HfO2 films with Ce, Y or Zr: 2.1 times as large on 5 values (mark 20%); the changes are 46% off; 2 of 2 go the right way. This missed our marks. A remanent value counts only the part of a film that is polar and switches.", "The steepest slope of a uniform reversal's energy against its polarisation, on the route where it's least, against the coercive fields along c of (111) HfO2 films with Ce, Y or Zr: 7.7 times as large on 5 values (mark 50%). This missed our marks. Films switch by nuclei and moving walls.", "Barriers have no measured values. Other dopants weren't checked, nor the effects of vacancies or strain.", "VASP's r²SCAN+rVV10 differs by 4% on 22 barriers (of 74 meV per formula unit on average).", "In undoped crystals, on 24 barriers (of 106 meV per formula unit on average), the differences from the RPA are 5% for r²SCAN+rVV10, 7% for r²SCAN, 5% for PBEsol, 9% for LDA and 12% for HSE06.", "The free path is searched twice, the second time harder, and the lower sound one is kept. ", "Our DFT code warns that the Berry phases' mesh is coarse, but 2×2×4 k-points changed 15 polarisations by 0.3% at most.", "Another quasi-random arrangement of the dopants changed 48 uniform barriers by 11% on average, and 37 meV per formula unit at most."], "starting_state": {"r²SCAN+rVV10": {"a_b_c_A": [5.22, 5.045, 5.078], "volume_per_cation_site_A3": 33.43, "by_element": {"Mg": {"coordination": 5.2, "bond_A": 2.079, "bader_charge_e": 1.77}, "Hf": {"coordination": 6.6, "bond_A": 2.123, "bader_charge_e": 2.72}, "Zr": {"coordination": 6.6, "bond_A": 2.141, "bader_charge_e": 2.69}, "O": {"coordination": 3.4, "bond_A": 2.129, "bader_charge_e": -1.37}}, "mean_anion_shifts_from_fluorite_A": {"tetragonal_along_a": 0.314, "polar_along_c": 0.243, "antipolar_along_c": 0.248}}, "gap_eV": {"r²SCAN+rVV10": 4.24, "HSE06": 5.37}}, "uniform_reversal": {"by the tetragonal structure": {"motion": "The threefold oxygens go back through their fluorite sites, and the same layers end polar.", "barrier_meV_per_formula_unit": {"r²SCAN+rVV10": 32.9, "r²SCAN": 34.2, "PBEsol": 31.8, "HSE06": 33.3}, "polarisation_uC_per_cm2": {"r²SCAN+rVV10": 45.5, "r²SCAN": 44.4, "PBEsol": 46.3, "LDA": 47.7}, "steepest_slope_as_a_field_there_and_back_MV_per_cm": {"r²SCAN+rVV10": [10.2, 8.9], "r²SCAN": [10.5, 8.8], "PBEsol": [10.1, 8.6], "LDA": [9.1, 7.9]}, "reversed_state's_energy_meV_per_formula_unit": {"r²SCAN+rVV10": 6.0, "r²SCAN": 5.2, "PBEsol": 5.0, "LDA": 6.1}, "r²SCAN+rVV10": {"tetragonal_minimum": "a distorted one, in which only 58% of the Hf and Zr that could have eight bonds keep them", "anions'_mean_travel_against_the_cations_A": 0.497, "effective_charge_of_an_anion_over_that_travel_e": -1.97, "images": {"charge_switched_uC_per_cm2": [0.0, 6.5, 14.7, 24.7, 32.0, 39.6, 46.8, 52.5, 60.1, 67.7, 77.8, 85.3, 91.1], "energy_meV_per_formula_unit": [0.0, 7.8, 24.6, 32.8, 28.5, 18.0, 11.5, 18.2, 28.4, 32.1, 25.7, 12.4, 6.0], "largest_force_left_eV_per_A": 0.04}}, "top": {"r²SCAN+rVV10": {"a_b_c_A": [5.179, 5.07, 5.075], "volume_per_cation_site_A3": 33.32, "by_element": {"Mg": {"coordination": 5.1, "bond_A": 2.09, "bader_charge_e": 1.77}, "Hf": {"coordination": 6.3, "bond_A": 2.118, "bader_charge_e": 2.73}, "Zr": {"coordination": 6.6, "bond_A": 2.147, "bader_charge_e": 2.69}, "O": {"coordination": 3.3, "bond_A": 2.13, "bader_charge_e": -1.37}}, "mean_anion_shifts_from_fluorite_A": {"tetragonal_along_a": 0.259, "polar_along_c": 0.102, "antipolar_along_c": 0.086}}, "gap_eV": {"r²SCAN+rVV10": 4.51, "HSE06": 5.65}}}, "with the layers changing roles": {"motion": "The spacer layers turn polar as the polar ones turn into spacers. Halfway is the Pbcn structure, or the tetragonal one where the antipolar shift vanishes.", "barrier_meV_per_formula_unit": {"r²SCAN+rVV10": 51.9, "r²SCAN": 51.2, "PBEsol": 49.8, "LDA": 49.3, "HSE06": 51.1}, "polarisation_uC_per_cm2": {"r²SCAN+rVV10": 45.1, "r²SCAN": 43.5, "PBEsol": 45.7, "LDA": 47.3}, "steepest_slope_as_a_field_there_and_back_MV_per_cm": {"r²SCAN+rVV10": [9.2, 5.2], "r²SCAN": [9.8, 5.7], "PBEsol": [9.3, 4.9], "LDA": [9.6, 4.2]}, "reversed_state's_energy_meV_per_formula_unit": {"r²SCAN+rVV10": 38.3, "r²SCAN": 36.8, "PBEsol": 37.7, "LDA": 42.1}, "antipolar_shift_near_halfway_A": {"r²SCAN+rVV10": 0.0, "r²SCAN": 0.0, "PBEsol": -0.01, "LDA": 0.0}, "r²SCAN+rVV10": {"anions'_mean_travel_against_the_cations_A": 0.493, "effective_charge_of_an_anion_over_that_travel_e": -1.97, "images": {"charge_switched_uC_per_cm2": [0.0, 4.5, 9.2, 14.4, 20.5, 27.5, 35.4, 46.0, 56.8, 64.1, 71.6, 76.4, 81.5, 86.0, 90.1], "energy_meV_per_formula_unit": [0.0, 3.5, 11.8, 21.5, 30.1, 33.5, 31.4, 27.2, 36.1, 46.7, 51.9, 50.4, 46.2, 41.4, 38.3], "largest_force_left_eV_per_A": 0.06}}, "top": {"r²SCAN+rVV10": {"a_b_c_A": [5.201, 5.072, 5.072], "volume_per_cation_site_A3": 33.45, "by_element": {"Mg": {"coordination": 5.0, "bond_A": 2.106, "bader_charge_e": 1.77}, "Hf": {"coordination": 6.3, "bond_A": 2.114, "bader_charge_e": 2.73}, "Zr": {"coordination": 6.3, "bond_A": 2.137, "bader_charge_e": 2.69}, "O": {"coordination": 3.3, "bond_A": 2.127, "bader_charge_e": -1.37}}, "mean_anion_shifts_from_fluorite_A": {"tetragonal_along_a": 0.282, "polar_along_c": -0.141, "antipolar_along_c": 0.12}}, "gap_eV": {"r²SCAN+rVV10": 4.31, "HSE06": 5.43}}}, "across the cation planes": {"motion": "The threefold oxygens go on through a plane of cations, by the Pbcm structure. That moves charge the opposite way to the other two routes.", "barrier_meV_per_formula_unit": {"r²SCAN+rVV10": 157.9, "r²SCAN": 166.5, "PBEsol": 155.4, "LDA": 156.0, "HSE06": 180.6}, "polarisation_uC_per_cm2": {"r²SCAN+rVV10": 69.5, "r²SCAN": 70.0, "PBEsol": 68.9, "LDA": 69.4}, "steepest_slope_as_a_field_there_and_back_MV_per_cm": {"r²SCAN+rVV10": [20.2, 14.2], "r²SCAN": [21.2, 14.9], "PBEsol": [20.5, 14.9], "LDA": [22.0, 14.9]}, "reversed_state's_energy_meV_per_formula_unit": {"r²SCAN+rVV10": 18.8, "r²SCAN": 18.8, "PBEsol": 17.3, "LDA": 18.6}, "r²SCAN+rVV10": {"anions'_mean_travel_against_the_cations_A": 0.749, "effective_charge_of_an_anion_over_that_travel_e": -2.0, "images": {"charge_switched_uC_per_cm2": [0.0, 7.4, 17.5, 29.9, 45.9, 65.4, 86.6, 106.2, 121.1, 131.5, 138.9], "energy_meV_per_formula_unit": [0.0, 9.2, 47.0, 97.3, 141.8, 157.8, 141.9, 97.5, 53.8, 27.8, 18.8], "largest_force_left_eV_per_A": 0.06}}, "top": {"r²SCAN+rVV10": {"a_b_c_A": [5.255, 4.985, 5.015], "volume_per_cation_site_A3": 32.85, "by_element": {"Mg": {"coordination": 5.4, "bond_A": 2.079, "bader_charge_e": 1.76}, "Hf": {"coordination": 6.1, "bond_A": 2.112, "bader_charge_e": 2.71}, "Zr": {"coordination": 6.1, "bond_A": 2.122, "bader_charge_e": 2.67}, "O": {"coordination": 3.1, "bond_A": 2.106, "bader_charge_e": -1.36}}, "mean_anion_shifts_from_fluorite_A": {"tetragonal_along_a": 0.328, "polar_along_c": 0.583, "antipolar_along_c": 0.583}}, "gap_eV": {"r²SCAN+rVV10": 3.84, "HSE06": 4.9}}}}, "easiest_uniform_route": {"r²SCAN+rVV10": "by the tetragonal structure", "r²SCAN": "by the tetragonal structure", "PBEsol": "by the tetragonal structure", "HSE06": "by the tetragonal structure"}, "lowest_free_path_found": {"search": "PET-MAD relaxed 14 paths, towards 3 reversed states. The one that was kept, by its r²SCAN+rVV10 top, began as the route by the tetragonal structure, taken as a moving front. It has 3 high summits in PET-MAD, of which r²SCAN+rVV10 refined 2.", "barrier_meV_per_formula_unit": {"r²SCAN+rVV10": 25.8, "r²SCAN": 25.9, "PBEsol": 23.9, "LDA": 20.7, "HSE06": 23.3}, "r²SCAN+rVV10": {"barrier_eV_per_cell": 0.83, "barrier_over_the_lowest_uniform_one": 0.78, "rows_of_oxygen_at_the_top": {"under a fifth of the way": 0, "on their way": 7, "over four fifths of the way": 1}}, "top": {"r²SCAN+rVV10": {"a_b_c_A": [5.194, 5.07, 5.077], "volume_per_cation_site_A3": 33.42, "by_element": {"Mg": {"coordination": 5.0, "bond_A": 2.102, "bader_charge_e": 1.77}, "Hf": {"coordination": 6.4, "bond_A": 2.12, "bader_charge_e": 2.73}, "Zr": {"coordination": 6.5, "bond_A": 2.143, "bader_charge_e": 2.69}, "O": {"coordination": 3.3, "bond_A": 2.131, "bader_charge_e": -1.37}}, "mean_anion_shifts_from_fluorite_A": {"tetragonal_along_a": 0.266, "polar_along_c": -0.109, "antipolar_along_c": -0.113}}, "gap_eV": {"r²SCAN+rVV10": 4.44, "HSE06": 5.59}}}, "changes": {"from": "Hf0.5Zr0.5O2, stress-free", "the barrier to uniform reversal by the tetragonal structure, in meV per formula unit": {"r²SCAN+rVV10": -29.3, "r²SCAN": -26.9, "PBEsol": -27.4, "HSE06": -26.1, "methods_agree_on_the_sign": "yes"}, "the barrier to uniform reversal with the layers changing roles, in meV per formula unit": "Not compared, as the two cases' bands pass by different structures halfway.", "the barrier to uniform reversal across the cation planes, in meV per formula unit": {"r²SCAN+rVV10": 9.7, "r²SCAN": 4.7, "PBEsol": 3.0, "LDA": 7.7, "HSE06": -0.9, "methods_agree_on_the_sign": "too close to tell"}, "the barrier on the lowest free path found, in meV per formula unit": {"methods_agree_on_the_sign": "yes", "note": "The two paths lead to different reversed states, by different routes, which the methods can rank differently."}, "the polarisation that reverses by the tetragonal structure, in μC/cm²": {"r²SCAN+rVV10": -8.3, "r²SCAN": -7.6, "PBEsol": -8.2, "LDA": -9.0, "methods_agree_on_the_sign": "yes"}, "the polarisation that reverses across the cation planes, in μC/cm²": {"r²SCAN+rVV10": 2.2, "r²SCAN": 1.5, "PBEsol": 1.9, "LDA": 2.7, "methods_agree_on_the_sign": "yes"}}, "r²SCAN+rVV10_structure_at_the_top_by_the_tetragonal_structure": {"cell_A": [[10.358, 0.0, 0.0], [0.0, 10.14, 0.0], [0.0, 0.0, 10.15]], "fractional_positions": {"Mg": "0.0210 0.0399 0.9966; 0.2364 0.4979 0.2738", "Hf": "0.0080 0.0090 0.4998; 0.9881 0.2417 0.7535; 0.0077 0.4955 0.5052; 0.9805 0.7344 0.2680; 0.2557 0.2492 0.5162; 0.2462 0.7520 0.4926; 0.4908 0.2639 0.2718; 0.4938 0.2479 0.7602; 0.4981 0.4993 0.0232; 0.5083 0.5103 0.5126; 0.4852 0.7384 0.2621; 0.7359 0.0085 0.7568; 0.7586 0.2383 0.0082; 0.7548 0.2435 0.5011; 0.7385 0.7375 0.0262", "Zr": "0.9989 0.2470 0.2509; 0.0119 0.5101 0.0088; 0.0029 0.7410 0.7408; 0.2605 0.0137 0.2632; 0.2462 0.0033 0.7619; 0.2638 0.2540 0.0149; 0.2411 0.5044 0.7578; 0.2546 0.7483 0.9988; 0.5050 0.0010 0.0131; 0.5078 0.0052 0.5057; 0.4921 0.7394 0.7575; 0.7545 0.9985 0.2514; 0.7513 0.4880 0.2581; 0.7496 0.4997 0.7667; 0.7510 0.7538 0.5174", "O": "0.1518 0.1215 0.1318; 0.1129 0.1289 0.3806; 0.1386 0.1261 0.6303; 0.1177 0.1589 0.8762; 0.0896 0.4004 0.1624; 0.1551 0.3823 0.4195; 0.0827 0.3925 0.6671; 0.1765 0.4103 0.9286; 0.1138 0.6852 0.1208; 0.1006 0.6234 0.3793; 0.1449 0.6311 0.6229; 0.1085 0.6319 0.8709; 0.1441 0.8741 0.3597; 0.0963 0.8793 0.6265; 0.1292 0.8912 0.8994; 0.4087 0.1246 0.1463; 0.3602 0.1249 0.3942; 0.3957 0.1092 0.6442; 0.3560 0.1117 0.8959; 0.3487 0.3712 0.1675; 0.4106 0.3601 0.4299; 0.3279 0.3435 0.6789; 0.4212 0.3525 0.9176; 0.3842 0.6301 0.1306; 0.3558 0.6208 0.3884; 0.3928 0.6065 0.6428; 0.3577 0.6154 0.8860; 0.3327 0.8803 0.1319; 0.3989 0.8758 0.3866; 0.3388 0.8561 0.6416; 0.4049 0.8679 0.8880; 0.6547 0.1151 0.1271; 0.6092 0.1364 0.3834; 0.6404 0.1383 0.6336; 0.6054 0.1281 0.8837; 0.6004 0.3733 0.1477; 0.6509 0.3883 0.4019; 0.5835 0.3942 0.6598; 0.6666 0.3836 0.9036; 0.6328 0.6197 0.1541; 0.6013 0.6487 0.4031; 0.6469 0.6345 0.6503; 0.6012 0.6320 0.9039; 0.5951 0.8687 0.1491; 0.6611 0.8958 0.4049; 0.5939 0.8857 0.6505; 0.6774 0.8883 0.9087; 0.9025 0.1173 0.1322; 0.8602 0.1178 0.3814; 0.8889 0.1124 0.6274; 0.8605 0.1141 0.8794; 0.8446 0.3548 0.1471; 0.9007 0.3654 0.3943; 0.8335 0.3591 0.6477; 0.9143 0.3755 0.8935; 0.8796 0.6072 0.1377; 0.8503 0.6208 0.3852; 0.8961 0.6137 0.6315; 0.8584 0.6508 0.8859; 0.8595 0.8590 0.1437; 0.9033 0.8623 0.4111; 0.8442 0.8588 0.6811"}}, "run_times": ["tighter r²SCAN+rVV10 relaxations of the phases in our DFT code, 12 runs (94 atoms): 44 to 153 s each on 8 vCPUs (AMD EPYC, Intel Xeon).", "one route's r²SCAN+rVV10 relaxations and elastic bands in our DFT code, with starts and steps from PET-MAD, 4 runs (94 atoms): 498 to 1,254 s each on 8 vCPUs (AMD EPYC).", "a search for paths with PET-MAD, and its r²SCAN+rVV10 saddles in our DFT code, 2 runs (94 atoms): 797 to 1,036 s each on 16 vCPUs (AMD EPYC).", "r²SCAN+rVV10 single points in our DFT code, with a search for lower electronic states and Bader charges (94 atoms): 695 s on 16 vCPUs (AMD EPYC).", "the phases, bands and saddle relaxed again in r²SCAN, in our DFT code, with steps from PET-MAD (94 atoms): 1,178 s on 8 vCPUs (AMD EPYC).", "tighter r²SCAN relaxations of the phases in our DFT code (94 atoms): 289 s on 8 vCPUs (Intel Xeon).", "r²SCAN single points in our DFT code, with a search for lower electronic states (94 atoms): 321 s on 16 vCPUs (AMD EPYC).", "the phases, bands and saddle relaxed again in PBEsol, in our DFT code, with steps from PET-MAD (94 atoms): 1,070 s on 8 vCPUs (AMD EPYC).", "tighter PBEsol relaxations of the phases in our DFT code (94 atoms): 209 s on 8 vCPUs (AMD EPYC).", "PBEsol single points in our DFT code, with a search for lower electronic states (94 atoms): 75 s on 16 vCPUs (AMD EPYC).", "the phases, bands and saddle relaxed again in LDA, in our DFT code, with steps from PET-MAD (94 atoms): 1,358 s on 8 vCPUs (AMD EPYC).", "tighter LDA relaxations of the phases in our DFT code (94 atoms): 149 s on 8 vCPUs (Intel Xeon).", "LDA single points in our DFT code, with a search for lower electronic states (94 atoms): 61 s on 16 vCPUs (AMD EPYC).", "HSE06 single points in our DFT code, with a search for lower electronic states (94 atoms): 66 s on one H200.", "r²SCAN+rVV10 single points in our DFT code, with a search for lower electronic states and Berry phases (94 atoms): 890 s on 16 vCPUs (AMD EPYC).", "r²SCAN single points in our DFT code, with a search for lower electronic states and Berry phases (94 atoms): 756 s on 16 vCPUs (AMD EPYC).", "PBEsol single points in our DFT code, with a search for lower electronic states and Berry phases (94 atoms): 245 s on 16 vCPUs (AMD EPYC).", "LDA single points in our DFT code, with a search for lower electronic states and Berry phases (94 atoms): 341 s on 16 vCPUs (AMD EPYC).", "r²SCAN+rVV10 single points in our DFT code, with a search for lower electronic states, 2 runs (94 atoms): 149 to 150 s each on 8 vCPUs (AMD EPYC)."]}